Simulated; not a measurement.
{"formula": "Ba2In4Ga3Ge", "space_group": "P-4m2", "property": "plasma frequency and Fermi velocity", "method": {"name": "r²SCAN", "program": "The DFT code and BoltzTraP2 26.3.1", "known_error": "In our tests on 28 metals, its plasma frequencies missed the measured ones by 13% in the median and were mostly too high, most of all in the magnets Fe and FeSn, at 1.7 and 2.6 times the measured."}, "notes": ["BoltzTraP2 interpolated the bands from 9072 irreducible k-points. The sums over the Fermi surface are at 300 K, without spin–orbit coupling. The plasma frequency is Drude's, unscreened. All electrons are taken to have one mean free path λ, which isn't calculated. Correlations that make electrons heavier are left out."], "values": {"plasma_frequency_eV": 4.27, "rms_fermi_velocity_1e5_m_per_s": 8.63, "resistivity_times_mean_free_path_1e-16_ohm_m2": 25.1, "lowest_plasma_frequency_eV": 2.04, "highest_plasma_frequency_eV": 5.02, "resistivity_times_mean_free_path_along_best_axis_1e-16_ohm_m2": 18.6, "resistivity_times_mean_free_path_along_worst_axis_1e-16_ohm_m2": 86.5}, "structure": {"cell": {"a": 4.874, "c": 11.151}, "sites": [["Ba", "2g", 0, 0.5, 0.2572], ["In", "1a", 0, 0, 0], ["In", "1b", 0.5, 0.5, 0], ["In", "2g", 0, 0.5, 0.6252], ["Ga", "1c", 0.5, 0.5, 0.5], ["Ga", "2g", 0, 0.5, 0.8682], ["Ge", "1d", 0, 0, 0.5]], "relaxed_in": "r²SCAN", "starting_structure": "a calculated one from the Alexandria database"}, "ground_state": {"method": "r²SCAN", "program": "dft", "energy_above_hull_meV_per_atom": 40, "magnetic_order": "none"}, "notes_on_the_results": {"notes": ["The plasma frequency is 5.02 eV in the ab plane and 2.04 along c, with a root mean square of 4.27. On their own k-mesh, these sums have 0.25 states per eV and atom at the Fermi level.", "The resistivity times λ is 18.6 × 10⁻¹⁶ Ω m² in the ab plane and 86.5 along c, with a harmonic mean of 25.1."]}, "run_times": {"this_property": ["r²SCAN single point with band energies (10 atoms, 192 k-points, bands at 40 k-points): 19 s on 4 vCPUs (AMD EPYC).", "r²SCAN single point with band energies, 16 runs (10 atoms, 192 k-points): from 14 s (bands at 90 k-points) to 98 s (bands at 2,268 k-points) on 16 vCPUs (AMD EPYC), summing to 12 min.", "BoltzTraP2, band interpolation and Boltzmann transport, 5 runs (10 atoms): from 6 s (5 bands, 40 irreducible k-points) to 14 s (6 bands, 1,320 irreducible k-points) on 4 vCPUs (AMD EPYC), summing to 45 s.", "BoltzTraP2, band interpolation and Boltzmann transport, 2 runs (10 atoms, 6 bands): 59 s (3,410 irreducible k-points) and 7.6 min (9,072 irreducible k-points) on 32 vCPUs.", "Together these used 7.8 vCPU-hours."]}}